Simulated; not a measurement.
{"formula": "Sc6Ru5Ge", "space_group": "Immm", "property": "Mössbauer parameters", "of": {"nucleus": "99Ru"}, "method": {"name": "r²SCAN", "program": "dft", "known_error": "In our tests its isomer shifts missed 11 measured ones by 0.06 mm/s on average, of a range of 1.9."}, "notes": ["The parameters are for atoms at rest. Velocities are for the γ ray of 89.4 keV. The coupling is eQVzz, for the excited level's tabulated quadrupole moment Q of +231 mb (Stone, IAEA, INDC(NDS)-0833, 2021). A site's number counts its element's sites in the structure's order.", "The isomer shift is against Ru metal, from the density at the nucleus by a straight line that is fitted to the measured shifts of 11 sites. Four of those are complex ions, which we calculated in salts of our own choice. We haven't compared this nucleus's calculated couplings with measured ones."], "structure": {"cell": {"a": 4.519, "b": 6.507, "c": 13.556}, "sites": [["Sc", "4g", 0, 0.2351, 0], ["Sc", "8l", 0, 0.2572, 0.3288], ["Ru", "2b", 0, 0.5, 0.5], ["Ru", "4i", 0, 0, 0.1675], ["Ru", "4j", 0.5, 0, 0.3377], ["Ge", "2c", 0.5, 0.5, 0]], "relaxed_in": "r²SCAN", "starting_structure": "a calculated one from the Alexandria database"}, "values": {"sites": {"Ru1": {"isomer_shift_mm_per_s": -0.07, "quadrupole_coupling_mm_per_s": 0.76, "Vzz_1e21_V_per_m2": 9.83, "asymmetry": 0.39, "Vzz_axis": "along b"}, "Ru2": {"isomer_shift_mm_per_s": -0.13, "quadrupole_coupling_mm_per_s": -0.03, "Vzz_1e21_V_per_m2": -0.4, "asymmetry": 0.74, "Vzz_axis": "along b"}, "Ru3": {"isomer_shift_mm_per_s": -0.12, "quadrupole_coupling_mm_per_s": -0.4, "Vzz_1e21_V_per_m2": -5.15, "asymmetry": 0.11, "Vzz_axis": "along b"}}, "mean_isomer_shift_mm_per_s": -0.11}, "ground_state": {"method": "r²SCAN", "program": "dft", "energy_above_hull_meV_per_atom": 0, "magnetic_order": "none"}, "notes_on_the_results": {"notes": ["By Löwdin's projections, Ru1's d orbitals hold 7.56 electrons, and dxy + dx²−y² − (dxz + dyz)/2 − dz² is +0.06, with z along the axis of Vzz; Ru2's d orbitals hold 7.58 electrons, and dxy + dx²−y² − (dxz + dyz)/2 − dz² is −0.02, with z along the axis of Vzz; Ru3's d orbitals hold 7.60 electrons, and dxy + dx²−y² − (dxz + dyz)/2 − dz² is −0.02, with z along the axis of Vzz. These counts move charge from anions to cations, so they compare only between sites with like neighbours, and to about 0.03 electron. A positive imbalance makes Vzz more positive, but uneven p orbitals, which aren't counted, often outweigh it."]}, "run_times": {"this_property": ["r²SCAN single point with electric field gradients, 2 runs (12 atoms): 9 s (480 k-points) and 21 s (960 k-points) on 16 vCPUs (AMD EPYC).", "r²SCAN single point (12 atoms, 480 k-points): 15 s on 16 vCPUs (AMD EPYC).", "Together these used 12 vCPU-minutes."]}}